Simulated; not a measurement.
{"formula": "Ca2(PO4)Cl", "space_group": "Pbcm", "property": "effective masses", "method": {"name": "r²SCAN without spin–orbit coupling or phonons, as the bare bands' conductivity masses, averaged over each edge's carriers at 300 K", "program": "The DFT code and BoltzTraP2 26.3.1", "known_error": "In our tests against HSE06 with spin–orbit coupling, r²SCAN's mean masses were 8% off for the electrons of 12 semiconductors and 13% off for the holes of nine, which were mostly too light."}, "notes": ["A carrier's mass is the harmonic mean over directions.", "The distance to the next band is the least at one k-point, among the states within 0.1 eV of the edge.", "Coordinates of k are in the reciprocal axes of the conventional cell.", "The remaining notes are on the crystal's structure and ground state.", "The gap in r²SCAN is typically 20 to 30% too narrow, by our tests."], "caution": "Some of these results are doubtful; see the notes after them.", "values": {"electron_mass_mₑ": 0.57, "electron_masses_by_direction_mₑ": {"along a": 0.54, "along b": 0.54, "along c": 0.66}, "electron_density_of_states_mass_mₑ": 0.56, "effective_density_of_conduction_states_at_300_K_per_cm3": 1.1e+19, "conduction_bottom_at": "Γ", "distance_to_the_next_conduction_band_eV": 0.52, "hole_mass_mₑ": 2.2, "hole_masses_by_direction_mₑ": {"along b": 0.86, "along c": 8.8, "along a": 18}, "hole_density_of_states_mass_mₑ": 3.9, "effective_density_of_valence_states_at_300_K_per_cm3": 1.9e+20, "valence_top_at": "zone-boundary point k = (0.5, 0, 0)", "distance_to_the_next_valence_band_eV": 0.0}, "structure": {"cell": {"a": 6.169, "b": 6.984, "c": 10.798}, "sites": [["Ca", "4c", 0.1323, 0.25, 0], ["Ca", "4d", 0.37, 0.5286, 0.25], ["P", "4c", 0.6358, 0.25, 0], ["O", "8e", 0.217, 0.576, 0.0231], ["O", "8e", 0.4878, 0.2284, 0.6151], ["Cl", "4d", 0.0124, 0.2878, 0.25]], "relaxed_in": "r²SCAN", "starting_structure": "a measured one from the Crystallography Open Database"}, "ground_state": {"method": "r²SCAN", "program": "dft", "energy_above_hull_meV_per_atom": 0, "magnetic_order": "none"}, "notes_on_the_results": {"notes": ["HSE06 puts the valence top at Γ, so the holes' masses may differ from these."]}, "run_times": {"this_property": ["r²SCAN single point with band energies, 5 runs (32 atoms, 24 k-points): from 15 s (bands at 30 k-points) to 52 s (bands at 154 k-points) on 16 vCPUs (AMD EPYC), summing to 2.8 min.", "BoltzTraP2, band interpolation and Boltzmann transport (32 atoms, 8 bands, 400 irreducible k-points): 3 s on 4 vCPUs (Intel Xeon).", "Together these used 46 vCPU-minutes."]}}